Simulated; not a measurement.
{"material": "amorphous SiO₂/largely crystalline HfO₂ with an oxide layer of Ho, at 10.9×10¹⁴ cations/cm²", "family": "thinner and thicker dipole layers between amorphous silica and largely crystalline hafnia", "design": {"dopant": "Ho", "codopant": null, "share": 50, "cations": 12}, "added_cations_1e14_per_cm2": {"Ho": 10.88}, "method": "Learned potentials made this structure. NEP89 quenched the two films, and PET-MAD relaxed them, and then, with every mass set to 25 u, melted the middle of the stack at 5000 K, held it at 3200 K for 4.5 ps, cooled it to 1400 K in 9 ps and then to 100 K, and relaxed it. r²SCAN in our DFT code at 500 eV (PAW, Γ point, dipole correction) then relaxed it for up to 12 steps, towards 0.12 eV/Å. Atoms tagged 0 stayed where the potentials put them, and those tagged 2 moved as one body. The undoped stacks' and crystalline oxides' values were calculated beforehand in our DFT code, with the same PAW files. A threshold shift is the vacuum step of a blank, which is the same stack with a layer of HfO₂, less this stack's. The learned potential is poor for open 4f shells, so it melted Y in place of Ho, and only the DFT relaxation tells the two apart. There Ho is trivalent, with its 4f electrons held in the core, so their levels are left out of the gap. The blank's layer has as many cations as this one. What HSE06 adds to the blank is taken from a blank with eight. No cell was tested for whether bonds still join the silica to the hafnia.", "check_against_measurements": "At this dose the method failed its check. With La, Al and Y, mean shifts from the blank were 0.37 V off, where predicting no shift gives 0.29, though the three came out in the measured order. From the stack with no layer, which wasn't the check's zero, they were 0.20 V off. The measured values were interpolated or scaled from other doses, and the other elements and quantities are unchecked at this one. No measured shift was compared for Ho.", "limits": "There is no silicon channel, gate metal or fixed charge, and the layer was put at the interface by hand. The potentials have no explicit long-range electrostatics. PET-MAD's energies favour large dipoles more than r²SCAN's do, so it probably exaggerates differences between layers. The slab's free faces can set its gap. The melt's height is fixed by an assumed volume for each oxide, which the added thickness mostly repeats.", "note": "This is one small glass. Its step scatters from glass to glass by 0.6 to 1.2 V, depending on the layer, so only the mean of many is a prediction. A state's shares are as our DFT code divides it among the atoms, and another division would give other shares.", "caution": "Some of these results are doubtful; see the notes after them.", "zero_of_the_shifts": "The blank only adds HfO₂ to HfO₂, which should shift nothing, yet its vacuum step lies 0.41 ± 0.05 V from that of the stack with no layer, for an unknown cause. So the zero of these shifts is unsure by about that much, and those from the blank were mostly more negative than the measured ones.", "threshold_shift_of_all_cells_V": {"mean": -0.715, "standard_error": 0.075, "cells": 128, "mean_from_the_stack_with_no_layer": -0.305}, "r2SCAN": {"vacuum_step_hafnia_less_silica_eV": -0.211, "slab_gap_eV": 4.193, "highest_filled_state_shares": {"O": 0.94, "Si": 0.02, "Hf": 0.01, "Ho": 0.02}, "lowest_empty_state_shares": {"O": 0.68, "Si": 0.21, "Hf": 0.02, "Ho": 0.09}, "threshold_shift_V": -0.845, "largest_force_left_eV_per_angstrom": 0.117, "dopants": {"Ho": {"effective_coordination_number": 5.24, "oxygen_bond_angstrom": 2.248, "share_of_its_oxygens_on_Si": 0.39, "share_of_its_oxygens_on_Hf": 0.5}}, "Si_O_Si_bridges": 42, "oxygens_on_one_Si": 12, "O_O_bonds": 0}, "structure_from_the_learned_potentials": {"cell_angstrom": [10.5, 10.5, 30.0], "elements": "O Si O O Si O O O Si O O O Si Si O O Si O O Si Si Si O O O O O O O Si Si O O Si O Si Si O Si O O O O O O O Si O O Si O Si O Si O Si O O O Si O O O Si O O Si Si O O O O O O Hf O O Hf O Hf O Hf O O Hf O O O O O O Hf O O Hf Hf O O Hf O Hf O O O O O O Hf Hf Hf O Hf O Hf Hf O Hf O O O O Hf O O O Hf Hf O O Hf O O O Hf O O Hf O O O Hf O O O Ho O Ho Ho Ho O Ho O O O O O O O Ho O O O Ho O O O Ho Ho O O O Ho Ho Ho", "tags": "111010011110011110000000011011011100110100001000111110100110100100001011222122221211212122112121111122112111112221121122112212211222121112221221111111111111111111111111111111", "positions_angstrom": [[8.566, 9.19, 15.547], [7.977, 2.864, 10.452], [7.698, 7.529, 10.315], [5.727, 4.44, 7.292], [2.768, 4.126, 12.842], [9.86, 3.636, 5.893], [4.069, 10.345, 7.631], [3.045, 1.497, 9.679], [1.982, 2.641, 10.214], [6.944, 3.885, 9.71], [4.772, 1.259, 12.21], [3.89, 1.062, 5.289], [5.192, 7.603, 6.077], [5.799, 0.937, 11.01], [7.472, 5.768, 12.529], [5.966, 6.168, 9.082], [1.648, 5.685, 9.154], [2.062, 2.992, 5.641], [9.553, 6.292, 6.051], [6.739, 4.906, 8.45], [4.602, 10.347, 6.086], [10.162, 10.208, 6.519], [0.714, 2.523, 7.829], [4.682, 3.587, 5.205], [3.867, 2.398, 7.547], [7.218, 1.658, 11.231], [1.6, 4.066, 9.552], [0.279, 1.008, 5.721], [8.928, 2.269, 9.273], [8.486, 8.616, 9.378], [3.622, 2.554, 5.928], [1.049, 6.521, 10.362], [3.745, 8.906, 12.383], [5.026, 8.591, 11.441], [6.201, 0.14, 6.254], [4.479, 6.776, 8.92], [8.378, 0.089, 14.681], [0.672, 1.65, 10.242], [4.22, 1.172, 8.573], [3.269, 5.757, 9.018], [7.399, 4.626, 5.317], [4.439, 8.884, 5.379], [8.222, 4.952, 7.764], [5.248, 6.187, 5.282], [5.542, 1.315, 9.43], [1.017, 6.368, 7.758], [5.783, 4.693, 5.7], [9.318, 7.638, 8.386], [6.953, 5.329, 16.073], [8.045, 4.317, 13.054], [1.33, 4.487, 13.501], [9.656, 9.334, 12.126], [8.891, 7.898, 12.616], [8.778, 4.847, 6.217], [0.774, 9.312, 12.246], [7.301, 9.563, 6.756], [8.658, 9.953, 5.977], [8.716, 3.611, 11.716], [9.127, 4.679, 14.2], [10.303, 7.266, 7.142], [5.896, 9.822, 10.907], [10.142, 0.188, 8.073], [4.367, 7.405, 7.447], [7.572, 7.236, 11.893], [7.586, 9.566, 8.359], [0.325, 8.695, 6.488], [10.347, 1.604, 8.84], [0.586, 2.57, 6.213], [6.712, 3.584, 13.616], [6.732, 8.081, 6.354], [9.247, 9.51, 10.523], [4.306, 7.812, 10.184], [8.831, 9.456, 22.781], [5.332, 6.734, 22.98], [1.833, 8.208, 24.366], [4.886, 3.225, 18.799], [3.574, 1.812, 24.79], [0.078, 0.371, 23.26], [5.325, 4.204, 22.784], [0.079, 5.62, 23.267], [1.408, 8.041, 19.146], [5.334, 8.207, 24.37], [3.61, 2.964, 20.91], [5.624, 8.321, 18.643], [7.08, 0.37, 23.267], [3.726, 8.159, 20.462], [7.078, 1.809, 24.795], [6.928, 8.139, 20.85], [0.082, 9.503, 24.733], [1.83, 6.733, 22.978], [5.159, 3.477, 16.095], [8.683, 4.215, 20.57], [1.828, 1.484, 22.974], [3.494, 5.857, 16.09], [8.826, 2.956, 24.371], [2.04, 9.218, 20.616], [10.325, 6.926, 16.255], [1.469, 1.19, 14.403], [7.156, 6.861, 19.237], [3.304, 1.62, 17.414], [1.826, 2.955, 24.367], [7.085, 9.503, 24.743], [1.194, 3.789, 16.212], [8.651, 10.34, 19.042], [3.581, 7.064, 24.79], [2.461, 5.177, 18.8], [3.679, 0.146, 21.149], [5.206, 4.308, 20.593], [7.32, 1.45, 19.448], [3.792, 8.38, 14.94], [0.078, 1.809, 24.791], [3.58, 5.62, 23.265], [8.831, 6.734, 22.979], [3.647, 1.544, 19.471], [0.206, 1.048, 19.222], [8.829, 1.486, 22.978], [1.964, 4.303, 20.542], [9.141, 7.636, 19.722], [3.584, 9.506, 24.741], [0.083, 7.061, 24.794], [7.072, 5.498, 21.119], [8.66, 9.236, 20.756], [5.337, 9.454, 22.785], [5.33, 1.482, 22.981], [7.117, 0.151, 21.165], [8.833, 8.207, 24.368], [7.079, 5.619, 23.268], [3.592, 5.479, 21.176], [9.082, 1.423, 15.175], [3.579, 0.37, 23.264], [7.069, 4.252, 24.745], [1.836, 9.455, 22.78], [6.884, 3.008, 20.629], [5.326, 2.958, 24.369], [2.121, 0.138, 19.237], [0.085, 10.325, 20.95], [5.344, 9.376, 20.539], [8.82, 4.206, 22.786], [7.083, 7.06, 24.795], [1.826, 4.204, 22.784], [6.484, 4.05, 17.577], [0.071, 4.252, 24.741], [3.575, 4.255, 24.742], [8.084, 4.975, 18.786], [5.422, 1.941, 14.352], [3.75, 10.366, 14.656], [6.527, 9.201, 16.726], [2.147, 7.316, 11.981], [0.071, 2.846, 14.665], [6.739, 0.264, 14.889], [3.484, 7.121, 18.473], [3.798, 3.48, 13.91], [0.059, 4.988, 21.019], [7.33, 2.286, 17.675], [6.08, 7.74, 12.323], [2.192, 7.504, 14.148], [7.856, 7.625, 17.434], [5.665, 7.748, 15.26], [10.052, 8.407, 17.826], [3.422, 5.495, 12.294], [2.423, 2.854, 11.773], [5.502, 5.621, 18.884], [2.569, 0.441, 12.794], [0.249, 0.085, 17.476], [5.447, 0.476, 19.194], [1.533, 2.612, 19.428], [2.146, 0.259, 16.366], [8.398, 6.786, 15.377], [3.12, 8.709, 16.75], [9.252, 2.364, 19.863], [8.902, 10.383, 13.104], [1.394, 5.813, 15.329], [3.13, 3.787, 17.19], [5.214, 5.215, 14.739]]}, "structure_after_r2SCAN": {"cell_angstrom": [10.5, 10.5, 30.0], "elements": "O Si O O Si O O O Si O O O Si Si O O Si O O Si Si Si O O O O O O O Si Si O O Si O Si Si O Si O O O O O O O Si O O Si O Si O Si O Si O O O Si O O O Si O O Si Si O O O O O O Hf O O Hf O Hf O Hf O O Hf O O O O O O Hf O O Hf Hf O O Hf O Hf O O O O O O Hf Hf Hf O Hf O Hf Hf O Hf O O O O Hf O O O Hf Hf O O Hf O O O Hf O O Hf O O O Hf O O O Ho O Ho Ho Ho O Ho O O O O O O O Ho O O O Ho O O O Ho Ho O O O Ho Ho Ho", "tags": "111010011110011110000000011011011100110100001000111110100110100100001011222122221211212122112121111122112111112221121122112212211222121112221221111111111111111111111111111111", "positions_angstrom": [[8.915, 9.499, 15.384], [8.039, 2.919, 10.379], [7.726, 7.541, 10.295], [5.727, 4.44, 7.292], [2.977, 4.318, 12.647], [9.86, 3.636, 5.893], [4.069, 10.345, 7.631], [3.052, 1.488, 9.69], [1.992, 2.681, 10.173], [6.922, 3.876, 9.687], [4.88, 1.384, 12.073], [3.89, 1.062, 5.289], [5.192, 7.603, 6.077], [5.924, 0.991, 10.928], [7.527, 5.84, 12.568], [5.966, 6.169, 9.083], [1.636, 5.704, 9.158], [2.062, 2.992, 5.641], [9.553, 6.292, 6.051], [6.739, 4.906, 8.45], [4.602, 10.347, 6.086], [10.162, 10.208, 6.519], [0.714, 2.523, 7.829], [4.682, 3.587, 5.205], [3.867, 2.398, 7.547], [7.351, 1.678, 11.146], [1.593, 4.078, 9.481], [0.279, 1.008, 5.721], [8.938, 2.312, 9.171], [8.504, 8.63, 9.36], [3.622, 2.554, 5.928], [1.042, 6.515, 10.376], [3.831, 9.072, 12.201], [5.099, 8.674, 11.3], [6.201, 0.14, 6.254], [4.479, 6.776, 8.92], [8.644, 0.363, 14.488], [0.68, 1.684, 10.239], [4.22, 1.172, 8.573], [3.259, 5.783, 9.03], [7.399, 4.626, 5.317], [4.439, 8.884, 5.379], [8.222, 4.952, 7.764], [5.248, 6.187, 5.282], [5.581, 1.326, 9.359], [1.017, 6.368, 7.758], [5.783, 4.693, 5.7], [9.318, 7.638, 8.386], [7.265, 5.512, 15.647], [8.227, 4.354, 12.943], [1.59, 4.83, 13.32], [9.754, 9.378, 12.039], [8.869, 8.01, 12.604], [8.778, 4.847, 6.217], [0.856, 9.252, 12.144], [7.301, 9.563, 6.756], [8.658, 9.953, 5.977], [8.834, 3.743, 11.531], [9.393, 4.738, 13.965], [10.303, 7.266, 7.142], [6.057, 9.869, 10.854], [10.142, 0.188, 8.073], [4.367, 7.405, 7.447], [7.586, 7.285, 11.868], [7.586, 9.566, 8.359], [0.325, 8.695, 6.488], [10.347, 1.604, 8.84], [0.586, 2.57, 6.213], [6.903, 3.576, 13.423], [6.732, 8.081, 6.354], [9.314, 9.52, 10.45], [4.331, 7.916, 10.077], [9.257, 9.604, 22.292], [5.758, 6.881, 22.491], [2.259, 8.355, 23.877], [5.306, 3.351, 18.377], [4.0, 1.96, 24.301], [0.505, 0.519, 22.771], [5.751, 4.352, 22.294], [0.505, 5.768, 22.778], [1.796, 8.249, 18.606], [5.76, 8.354, 23.881], [4.022, 3.094, 20.459], [6.015, 8.402, 18.278], [7.506, 0.517, 22.778], [4.104, 8.317, 20.013], [7.504, 1.957, 24.306], [7.357, 8.293, 20.433], [0.508, 9.65, 24.244], [2.256, 6.881, 22.489], [5.491, 3.683, 15.76], [9.114, 4.359, 20.088], [2.255, 1.631, 22.485], [3.914, 6.021, 15.818], [9.252, 3.104, 23.882], [2.434, 9.385, 20.077], [10.602, 7.186, 15.798], [1.768, 1.344, 14.212], [7.576, 6.997, 18.837], [3.835, 1.774, 16.89], [2.252, 3.103, 23.878], [7.511, 9.651, 24.254], [1.529, 3.982, 15.972], [8.993, 10.454, 18.532], [4.008, 7.211, 24.301], [2.86, 5.356, 18.366], [4.1, 0.309, 20.64], [5.624, 4.435, 20.147], [7.732, 1.599, 18.961], [4.232, 8.556, 14.605], [0.504, 1.956, 24.302], [4.006, 5.768, 22.776], [9.257, 6.881, 22.49], [4.107, 1.688, 18.993], [0.642, 1.258, 18.744], [9.255, 1.634, 22.488], [2.392, 4.447, 20.078], [9.554, 7.804, 19.26], [4.01, 9.653, 24.252], [0.509, 7.208, 24.305], [7.509, 5.645, 20.641], [9.067, 9.401, 20.276], [5.763, 9.602, 22.296], [5.756, 1.63, 22.492], [7.522, 0.313, 20.682], [9.259, 8.355, 23.878], [7.505, 5.766, 22.779], [4.021, 5.625, 20.688], [9.364, 1.72, 14.85], [4.005, 0.517, 22.775], [7.496, 4.399, 24.255], [2.262, 9.602, 22.291], [7.321, 3.156, 20.156], [5.752, 3.105, 23.88], [2.572, 0.301, 18.666], [0.51, 10.506, 20.436], [5.752, 9.504, 20.087], [9.246, 4.354, 22.297], [7.51, 7.207, 24.306], [2.252, 4.352, 22.295], [6.894, 4.234, 17.155], [0.498, 4.399, 24.251], [4.001, 4.402, 24.252], [8.529, 5.127, 18.315], [5.536, 2.029, 14.264], [4.068, 10.55, 14.359], [6.887, 9.415, 16.482], [2.269, 7.393, 11.873], [0.422, 3.059, 14.445], [7.011, 0.489, 14.731], [3.941, 7.248, 18.052], [3.99, 3.669, 13.722], [0.486, 5.123, 20.534], [7.704, 2.453, 17.214], [6.047, 7.731, 12.211], [2.598, 7.606, 13.972], [8.208, 7.775, 17.037], [6.112, 8.007, 14.968], [10.323, 8.67, 17.337], [3.665, 5.609, 11.977], [2.492, 2.976, 11.696], [5.927, 5.742, 18.45], [2.778, 0.589, 12.59], [0.599, 0.322, 17.026], [5.89, 0.562, 18.659], [2.018, 2.774, 18.895], [2.576, 0.349, 16.108], [8.646, 7.014, 14.998], [3.652, 8.882, 16.428], [9.671, 2.519, 19.359], [9.077, 10.54, 12.91], [1.75, 6.024, 15.21], [3.507, 3.934, 16.819], [5.522, 5.334, 14.366]]}, "notes_on_the_results": {"known_limit": "Where our DFT code holds a lanthanide's 4f shell in the core, it uses pslibrary's PAW files with an added f projector. That projector was set by agreement with VASP, so a repeat in VASP isn't wholly independent. "}, "run_times": ["melt and quench of 2 cells with the learned potential PET-MAD, 64 runs (174 atoms): 2,765 to 5,926 s each on 4 vCPUs (AMD EPYC, Intel Xeon).", "r²SCAN relaxation in our DFT code, 128 runs (174 atoms): 174 to 1,104 s each on 16 vCPUs (AMD EPYC, Intel Xeon).", "HSE06 single point in our DFT code, 4 runs (174 atoms): 585 to 1,023 s each on 16 vCPUs (AMD EPYC, Intel Xeon)."]}